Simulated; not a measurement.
{"formula": "Tl2Ba2Ca3Cu4O12", "space_group": "I4/mmm", "property": "altermagnetism and spin splitting", "method": {"name": "r²SCAN+U (U = 3 eV on Cu)", "program": "dft", "known_error": "Its classing of a given order agreed with a second analysis for all 137 antiferromagnets in our tests, so it is as sure as the calculated order and structure."}, "notes": ["The values leave out spin–orbit coupling.", "The remaining notes are on the crystal's structure and ground state.", "In our tests on ten oxides and oxychlorides of divalent Cu, the gap in r²SCAN with a U missed measured ones by 0.4 eV on average, and was from 1.0 too narrow to 0.4 too wide.", "r²SCAN+U can choose the wrong magnetic order, or give one to a crystal that really has none.", "Where Cu is beyond divalent, the gap and the moments can be false: r²SCAN with a U gave both to LaCuO₃, whose films are paramagnetic metals (Wang et al., arXiv:2504.07369, 2025)."], "caution": "The crystal's structure or ground state is in some doubt; see the notes after the results.", "structure": {"cell": {"a": 3.856, "c": 42.556}, "sites": [["Tl", "4e", 0, 0, 0.2766], ["Ba", "4e", 0, 0, 0.1556], ["Ca", "2a", 0, 0, 0], ["Ca", "4e", 0, 0, 0.0742], ["Cu", "4e", 0, 0, 0.3905], ["Cu", "4e", 0, 0, 0.4629], ["O", "4e", 0, 0, 0.2287], ["O", "4e", 0, 0, 0.3232], ["O", "8g", 0, 0.5, 0.037], ["O", "8g", 0, 0.5, 0.1106]], "relaxed_in": "r²SCAN+U (U = 3 eV on Cu)", "starting_structure": "a calculated one from the Materials Project"}, "values": {"is_altermagnet": false, "largest_spin_moment_within_a_sphere_μB": 0.55}, "ground_state": {"method": "r²SCAN+U", "program": "dft", "energy_above_hull_meV_per_atom": 5, "magnetic_order": "antiferromagnetic"}, "notes_on_the_results": {"notes": ["In the calculated order, spins are opposed in all of the Cu1–Cu2 pairs at 3.08 Å and in all of the Cu2–Cu2 pairs at 3.15 Å. An element's sites are numbered as they come in the structure. The real crystal's pattern can be another.", "It isn't an altermagnet, since a translation takes one spin's atoms to the other's, which makes the two spins' bands the same at every k-point. None of the orders that were searched is one.", "The remaining notes are on the crystal's structure and ground state.", "The ground state's band edges weren't searched for again with spin–orbit coupling, so its gap with that may be too wide."]}}